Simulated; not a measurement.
{"formula": "BaSrCa2Pd", "space_group": "P4/mmm", "property": "relaxed structure and formation energy", "method": {"name": "r²SCAN", "program": "dft", "known_error": "On alloys and other crystals with few anions or none in our tests, it missed measured formation enthalpies by 0.05 eV per atom and volumes by 1.5% on average. Its competing phases and elements may have used any of our builds. Put on one zero, their energies agreed within 0.13 meV per atom in nine of ten, but about one magnetic run in fifty ended in another state."}, "notes": ["A learned potential took the relaxation's first steps, and DFT finished it. No distortion of lower symmetry was looked for, except any that an order of spins or orbitals brings, so the crystal may be unstable against one.", "The hull is built from a list of measured and predicted phases of these elements, in the same method. Most of those were relaxed by a learned potential and then loosely by DFT, which in a few left the potential's cell as it was.", "In our tests the cohesive energies of 22 transition metals missed by 0.4 eV per atom on average, and a compound carries its elements' errors in proportion.", "The states at the Fermi level are averaged over about 0.1 eV.", "Our list of phases has no other structure of this formula, so none was compared."], "values": {"formation_energy_eV_per_atom": -0.278, "energy_above_hull_meV_per_atom": 58, "cohesive_energy_eV_per_atom": 2.7, "band_gap_eV": 0.0, "states_at_fermi_level_per_eV_per_atom": 0.66, "unenhanced_sommerfeld_coefficient_mJ_per_K2_per_mol_of_atoms": 1.56, "density_g_per_cm3": 3.22, "volume_Å3_per_atom": 42.38, "magnetic_order": "none", "list_of_orders": [{"order": "parallel spins", "energy_meV_per_magnetic_atom": -7.6}, {"order": "no moments", "energy_meV_per_magnetic_atom": 0}], "dimensions_of_bonding": 3, "is_polar": false, "nearest_neighbours_Å": {"Ca–Pd": 2.93, "Ba–Pd": 3.09, "Ba–Sr": 4.14}, "neighbours": {"Ba": "2 Pd at 3.09 Å (180° apart) and 4 Sr at 4.14 Å", "Sr": "4 Ba at 4.14 Å and 8 Ca at 4.26 Å [cuboctahedron]", "Ca": "2 Pd at 2.93 Å (180° apart), 4 Ca at 4.14 Å, 4 Ba at 4.26 Å and 4 Sr at 4.26 Å", "Pd": "4 Ca at 2.93 Å and 2 Ba at 3.09 Å"}, "lowest_mixture_of_other_formulas": [{"formula": "Ca7Pd3", "space_group": "Pnma", "share_of_atoms": 0.571, "formation_energy_eV_per_atom": -0.503, "structure_is_by_analogy": true}, {"formula": "Ba13Sr2", "space_group": "P-1", "share_of_atoms": 0.23, "formation_energy_eV_per_atom": -0.022, "structure_is_from": "Alexandria"}, {"formula": "Sr6Pd", "space_group": "Pnma", "share_of_atoms": 0.197, "formation_energy_eV_per_atom": -0.217, "structure_is_from": "Alexandria"}, {"formula": "Ba2SrPd", "space_group": "Immm", "share_of_atoms": 0.002, "formation_energy_eV_per_atom": -0.367, "structure_is_from": "Alexandria"}], "energy_above_that_mixture_meV_per_atom": 58}, "structure": {"cell": {"a": 5.852, "c": 6.188}, "sites": [["Ba", "1a", 0, 0, 0], ["Sr", "1c", 0.5, 0.5, 0], ["Ca", "2e", 0, 0.5, 0.5], ["Pd", "1b", 0, 0, 0.5]], "relaxed_in": "r²SCAN", "before_relaxation": {"source": "a calculated one from the Alexandria database", "space_group": "P4/mmm", "cell": {"a": 5.841, "c": 6.22}, "sites": [["Ba", "1a", 0, 0, 0], ["Sr", "1c", 0.5, 0.5, 0], ["Ca", "2e", 0, 0.5, 0.5], ["Pd", "1b", 0, 0, 0.5]]}}, "notes_on_the_results": {"notes": ["The formation energy is relative to bcc Ba, fcc Sr (ferromagnetic in r²SCAN, unlike the real metal; the moments lower that metal by about 8 meV per Sr atom), fcc Ca and fcc Pd (ferromagnetic in r²SCAN, unlike the real metal; the moments lower that metal by about 10 meV per Pd atom).", "This is the lowest state found from six collinear starts. The list's distances and energies, per Sr, are from rougher runs with fewer k-points, on the structure relaxed from parallel spins. With the two compared states relaxed and with the full k-points, the lowest of them loses its moments."]}, "run_times": {"relaxation_and_ground_state": ["The learned potential PET-MAD, first guess at the structure, which DFT may not use (5 atoms): 12 s on 4 vCPUs (Intel Xeon).", "r²SCAN single point, 10 runs: from 8 s (5 atoms, 144 k-points, light settings) to 2.1 min (10 atoms, 96 k-points, spin-polarised, light settings) on 4 vCPUs (Intel Xeon), summing to 5.6 min.", "r²SCAN relaxation, 2 runs (5 atoms): 27 s (192 k-points, 5 steps) and 33 s (400 k-points, 4 steps) on 4 vCPUs (Intel Xeon).", "r²SCAN relaxation, 2 runs (10 atoms, 200 k-points, spin-polarised, 2 steps): 14 to 15 s each on 16 vCPUs (AMD EPYC).", "r²SCAN single point with band energies (5 atoms, 200 k-points, bands at 123 k-points): 17 s on 4 vCPUs (Intel Xeon).", "Together these used 36 vCPU-minutes."]}}